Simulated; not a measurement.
{"formula": "GdBi3V4O16", "space_group": "C222", "property": "relaxed structure and formation energy", "method": {"name": "r²SCAN", "program": "dft", "known_error": "On oxides and halides in our tests, it missed measured formation enthalpies by 0.07 eV per atom and volumes by 1% on average. Its competing phases and elements may have used any of our builds. Put on one zero, their energies agreed within 0.13 meV per atom in nine of ten, but about one magnetic run in fifty ended in another state."}, "notes": ["A learned potential took the relaxation's first steps, and DFT finished it. No distortion of lower symmetry was looked for, except any that an order of spins or orbitals brings, so the crystal may be unstable against one.", "The values with spin–orbit coupling rest on a further run, with no atom moved and the spins started along c. All the others leave it out. In our tests on four compounds of Pb, formation energies lay 0.12 eV per atom below measured enthalpies on average without the coupling, and 0.03 below with it.", "The hull is built from a list of measured and predicted phases of these elements, in the same method. Most of those were relaxed by a learned potential and then loosely by DFT, which in a few left the potential's cell as it was.", "In our tests the cohesive energies of 22 transition metals missed by 0.4 eV per atom on average, and a compound carries its elements' errors in proportion.", "Without spin–orbit coupling, which lowers free atoms of Tl, Pb, Bi and Po, the cohesive energy is too high.", "A label such as Bi1 counts that element's sites, in the structure's order.", "Our list of phases has no other structure of this formula, so none was compared.", "With spin–orbit coupling a gap in r²SCAN is usually too narrow, so it needn't be nearer the real one than the gap without.", "r²SCAN can choose the wrong magnetic order, or give one to a crystal that really has none."], "caution": "Some of these results are doubtful; see the notes after them.", "structure": {"cell": {"a": 6.415, "b": 10.296, "c": 10.304}, "sites": [["Gd", "2a", 0, 0, 0], ["Bi", "2c", 0.5, 0, 0.5], ["Bi", "4k", 0.25, 0.25, 0.2486], ["V", "2b", 0, 0.5, 0], ["V", "2d", 0, 0, 0.5], ["V", "4k", 0.25, 0.25, 0.7529], ["O", "8l", 0.081, 0.1585, 0.8435], ["O", "8l", 0.081, 0.3407, 0.6616], ["O", "8l", 0.1696, 0.0908, 0.4093], ["O", "8l", 0.1722, 0.4103, 0.0897]], "relaxed_in": "r²SCAN", "before_relaxation": {"source": "a guess, made by putting other elements into another crystal's structure, and relaxing or resizing it with learned potentials", "space_group": "C222", "cell": {"a": 6.403, "b": 10.314, "c": 10.312}, "sites": [["Gd", "2a", 0, 0, 0], ["Bi", "2c", 0.5, 0, 0.5], ["Bi", "4k", 0.25, 0.25, 0.2483], ["V", "2b", 0, 0.5, 0], ["V", "2d", 0, 0, 0.5], ["V", "4k", 0.25, 0.25, 0.7529], ["O", "8l", 0.0788, 0.1586, 0.8437], ["O", "8l", 0.08, 0.3414, 0.6616], ["O", "8l", 0.1714, 0.091, 0.4092], ["O", "8l", 0.1735, 0.41, 0.0898]]}}, "values": {"formation_energy_eV_per_atom": -2.398, "energy_above_hull_meV_per_atom": 2, "cohesive_energy_eV_per_atom": 5.52, "band_gap_eV": 3.05, "density_g_per_cm3": 6.07, "volume_Å3_per_atom": 14.18, "magnetic_order": "ferromagnetic", "kind_of_order_is_decided_in_this_method": false, "net_moment_μB_per_formula_unit": 7.0, "formation_energy_with_spin_orbit_eV_per_atom": -2.326, "band_gap_with_spin_orbit_eV": 2.84, "dimensions_of_bonding": 3, "is_polar": false, "nearest_neighbours_Å": {"V–O": 1.71, "Gd–O": 2.35, "Bi–O": 2.38}, "neighbours": {"Gd": "8 O (4 at 2.35 and 4 at 2.48 Å) [distorted GdO₈ triangular dodecahedron]", "Bi1 and Bi2": "8 O at 2.38 to 2.51 Å", "V1, V2 and V3": "4 O at 1.71 Å [VO₄ tetrahedron, angles 100 to 115°]", "O1 and O4": "1 V at 1.71 Å, 1 Gd at 2.35 to 2.48 Å and 1 Bi at 2.38 to 2.51 Å", "O2 and O3": "1 V at 1.71 Å and 2 Bi at 2.39 to 2.50 Å"}, "shortest_distances_of_other_pairs_Å": {"Gd–V": 3.21, "Bi–V": 3.21, "V–V": 3.96, "Gd–Bi": 3.97, "Bi–Bi": 3.99}, "lowest_mixture_of_other_formulas": [{"formula": "BiVO4", "space_group": "I4_1/a", "share_of_atoms": 0.75, "formation_energy_eV_per_atom": -2.116, "structure_is_from": "the Materials Project"}, {"formula": "GdVO4", "space_group": "I4_1/amd", "share_of_atoms": 0.25, "formation_energy_eV_per_atom": -3.251, "structure_is_from": "the Materials Project"}], "energy_above_that_mixture_meV_per_atom": 2}, "notes_on_the_results": {"notes": ["The lowest orders that were compared lie within 1 meV per magnetic atom of each other, so in this method the crystal would order only below about 10 K, if at all, unless other pairs of spins couple more strongly.", "Through its 8 O, Gd shares edges with 4 Bi and 2 V, and corners with 4 V. Through its 8 O, Bi1 shares edges with 4 Bi and 2 V, and corners with 4 V. Through its 8 O, Bi2 shares edges with 2 Gd, 2 Bi and 2 V, and corners with 4 V. Through its 4 O, V1 shares edges with 2 Gd, and corners with 4 Bi. Through its 4 O, V2 shares edges with 2 Bi, and corners with 4 Bi. Through its 4 O, V3 shares edges with 2 Bi, and corners with 2 Gd and 2 Bi.", "The formation energy is relative to ferromagnetic hcp Gd, rhombohedral Bi, bcc V and O₂ molecules.", "The relaxed crystal is itself among the listed phases, one built by analogy with a form of GdY₃V₄O₁₆.", "The magnetic order is undecided, since the lowest states are too close to rank with confidence.", "Whether the band gap is direct is left open, since the calculated cell is nearly 2 copies of a smaller one, whose bands it folds together.", "Without spin–orbit coupling, a wide gap in r²SCAN of an oxide of Bi is typically within about 10% of the measured edge of absorption."]}, "run_times": {"relaxation_and_ground_state": ["The learned potential PET-OMat, first guess at the structure, which DFT may not use (24 atoms): 9 s on 4 vCPUs (AMD EPYC).", "r²SCAN single point, 7 runs (spin-polarised): from 35 s (24 atoms, 24 k-points, light settings) to 63 s (24 atoms, 32 k-points) on 4 vCPUs (Intel Xeon), summing to 5.6 min.", "r²SCAN single point, 5 runs (spin-polarised): from 21 s (48 atoms, 8 k-points, light settings) to 2.2 min (48 atoms, 54 k-points) on 16 vCPUs (Intel Xeon), summing to 4.1 min.", "r²SCAN relaxation (24 atoms, 32 k-points, spin-polarised, 6 steps): 33 s on 16 vCPUs (Intel Xeon).", "r²SCAN single point with band energies, 4 runs (24 atoms, spin-polarised): from 21 s (18 k-points, bands at 17 k-points) to 71 s (108 k-points, bands at 56 k-points) on 16 vCPUs (Intel Xeon), summing to 3.4 min.", "r²SCAN+SOC single point with band energies, 2 runs (24 atoms, 18 k-points): 34 s (with a search for the band edges over many further k-points) and 52 s (bands at 17 k-points) on 16 vCPUs (Intel Xeon).", "Together these used 2.9 vCPU-hours."]}}